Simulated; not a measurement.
{"material": "NiAl on GaP(001)", "family": "semiconductors under one contact", "design": {"semiconductor": "GaP", "face": "(001)", "contact": "NiAl"}, "name": "NiAl on GaP(001)", "semiconductor": "GaP", "semiconductor_face": "(001)", "contact": "NiAl", "contact_structure": "CsCl type", "contact_space_group": "Pm-3m", "spin": "none, so any magnetic order is left out", "terminating_element": null, "segregated_element": null, "method": "Periodic cells of alternating semiconductor and contact, each with two interfaces and its own orientation of the contact, which takes the strain. The learned potential PET-MAD chose each cell's endings and arrangement. Our DFT code then relaxed all but the semiconductor's middle in r²SCAN (PAW, 480 eV). A barrier joins r²SCAN's Fermi level to the bulk's HSE06 band edges through the electrostatic potential in that middle, with spin–orbit coupling in the valence edge. It and the interface energy are means of the cell's two interfaces. The interface energy is against the bulk semiconductor and the strained contact, whose strain energy is the learned potential's, at the chemical potentials given, and against the pure element for any added atoms. A relaxation has settled once its forces are under 0.12 eV/Å and the next step promises under 0.03 eV, or once they are under 0.35 eV/Å and two steps have gained under 0.03 eV.", "check_against_measurements": {"summary": "The calculated electron barriers were compared with 84 published values, for cleanly laid metals and a few silicides on 16 semiconductors, and their difference between two semiconductors under one contact was 0.42 eV off (root mean square), or 0.38 eV without two partly finished cases. Diamond, SiC, GaN and ZnO were then set aside, as their barriers had been 0.6 to 1.2 eV off in separate checks of changing the contact, and on the other eleven it was 0.30 eV off, against 0.58 eV for predicting none, with barriers that were 0.16 eV too low on average, and nearly 0.4 eV on ZnS, ZnTe and CdTe. The difference between two contacts on one III–V crystal was worse than predicting none, and so was that between two nitrides or other such compounds on Si or Ge. On Ge, counting a later comparison, six of the seven contacts that were calculated under 0.35 eV measure 0.49 to 0.60. The ordered alloys, InAs, GaSb, AlSb, AlP, BP, BAs, BeTe, CdSe, the polar faces of CdS, compound contacts on any of these but Si and Ge, hole barriers, interface energies and the effect of changing the face are unchecked.", "properties": {"electron barrier": {"bar": "missed, with an error in a change of 0.42 eV, against a bar of 0.40 and 1.50 for predicting no change, once two partly finished cases are counted", "least_change_taken_as_resolved": "0.45 eV"}}, "failed": {"a barrier's change between two contacts on one III–V crystal": "an error in a change of 0.22 eV, against a bar of 0.40 and 0.17 for predicting no change", "a barrier's change between two nitrides or other such compounds on Si or Ge": "an error in a change of 0.36 eV, against a bar of 0.40 and 0.26 for predicting no change"}}, "notes": ["every interface is clean and at 0 K; the search lets the outer 3 to 4 Å of each crystal mix, which for a reactive metal can take up most or all of the contact, as that may be only 11 Å thick", "the search is short and can miss the lowest arrangement, and the barriers have no image lowering or band bending", "the k-mesh is shifted to leave out the zone's centre, so states at a band's very edge aren't sampled; a negative barrier means that the Fermi level lies in the band, and its size is rough", "VASP supplied the band edges' small steps from the k-mesh to the true extrema, and the spin–orbit shift"], "caution": "Some of these results are doubtful; see the notes after them.", "electron_barrier_eV": 1.16, "hole_barrier_eV": 1.07, "hse06_band_gap_eV": 2.23, "interface_energy_J_per_m2": 1.29, "values_are": "means over the cells", "cells_without_a_result": 0, "barrier_standard_error_eV": 0.07, "barrier_standard_error_is": "from the 0.14 eV by which such a contact's cells usually scatter", "chemical_potentials_against_the_elements_eV": {"Ga": -0.53, "P": -0.53, "Ni": -0.68, "Al": -0.68}, "cells": [{"contact_face": "(100)", "contact_strains_percent": [-4.8, -4.8], "area_angstrom2": 59.4, "formula": "Al32Ga32Ni38P36", "electron_barrier_eV": 1.15, "hole_barrier_eV": 1.09, "interface_energy_J_per_m2": 0.94, "rough_electron_barriers_at_the_semiconductors_upper_and_lower_faces_from_the_field_in_its_middle_eV": [1.29, 1.01], "k_mesh": [4, 4, 1], "largest_force_eV_per_angstrom": 0.029, "relaxation_settled": true, "thickest_mixed_layer_angstrom": 0.0, "contact_atoms": 70, "contact_atoms_over_3.6_angstrom_from_the_semiconductors": 48, "structure_from_the_learned_potential": {"lattice_angstrom": [[7.707, 0.0, 0.0], [0.0, 7.707, 0.0], [3.854, 3.85, 36.453]], "species": ["Ni", "Ni", "Ni", "Ni", "Ni", "Ni", "Ni", "Ni", "Al", "Al", "Al", "Al", "Al", "Al", "Al", "Al", "Ni", "Ni", "Ni", "Ni", "Ni", "Ni", "Ni", "Ni", "P", "P", "P", "P", "Ga", "Ga", "Ga", "Ga", "P", "P", "P", "P", "Ga", "Ga", "Ga", "Ga", "P", "P", "P", "P", "Ga", "Ga", "Ga", "Ga", "P", "P", "P", "P", "Ga", "Ga", "Ga", "Ga", "P", "P", "P", "P", "Ga", "Ga", "Ga", "Ga", "P", "P", "P", "P", "Ga", "Ga", "Ga", "Ga", "P", "P", "P", "P", "Ga", "Ga", "Ga", "Ga", "P", "P", "P", "P", "Ga", "Ga", "Ga", "Ga", "P", "P", "P", "P", "Ni", "Ni", "Ni", "Ni", "Ni", "Ni", "Al", "Al", "Al", "Al", "Al", "Al", "Al", "Al", "Ni", "Ni", "Ni", "Ni", "Ni", "Ni", "Ni", "Ni", "Al", "Al", "Al", "Al", "Al", "Al", "Al", "Al", "Ni", "Ni", "Ni", "Ni", "Ni", "Ni", "Ni", "Ni", "Al", "Al", "Al", "Al", "Al", "Al", "Al", "Al"], "cartesian_positions_angstrom": [[1.925, 1.924, -14.557], [5.782, 5.778, -14.557], [5.782, 1.924, -14.556], [1.925, 5.778, -14.557], [-0.0, 3.851, -14.526], [-0.0, 7.705, -14.526], [3.853, 3.851, -14.53], [3.853, 7.705, -14.53], [3.853, 1.924, -13.032], [-0.001, 1.924, -13.03], [3.853, 5.778, -13.032], [-0.001, 5.778, -13.03], [5.779, 7.704, -12.982], [5.779, 3.851, -12.983], [1.926, 3.851, -12.983], [1.926, 7.704, -12.982], [3.854, 7.705, -11.473], [0.001, 7.705, -11.473], [3.854, 3.851, -11.473], [0.001, 3.851, -11.473], [5.781, 1.924, -11.446], [5.781, 5.778, -11.446], [1.928, 1.924, -11.446], [1.928, 5.778, -11.446], [3.854, 1.924, -10.289], [0.0, 1.924, -10.289], [0.0, 5.778, -10.289], [3.854, 5.778, -10.289], [1.928, 1.926, -8.826], [5.781, 5.78, -8.826], [5.781, 1.926, -8.826], [1.928, 5.78, -8.826], [1.928, 3.853, -7.489], [5.782, 3.853, -7.489], [5.782, -0.001, -7.49], [1.928, -0.001, -7.49], [3.855, 3.855, -6.121], [3.855, 0.001, -6.121], [0.001, 3.855, -6.121], [0.001, 0.001, -6.121], [3.854, 5.781, -4.769], [3.854, 1.927, -4.769], [0.0, 5.781, -4.769], [0.0, 1.927, -4.769], [5.781, 1.927, -3.406], [5.781, 5.781, -3.406], [1.927, 1.927, -3.406], [1.927, 5.781, -3.406], [5.781, 3.854, -2.044], [5.781, 0.0, -2.044], [1.927, 3.854, -2.044], [1.927, 0.0, -2.044], [0.0, 0.0, -0.681], [0.0, 3.854, -0.681], [3.854, 0.0, -0.681], [3.854, 3.854, -0.681], [0.0, 1.927, 0.681], [0.0, 5.781, 0.681], [3.854, 1.927, 0.681], [3.854, 5.781, 0.681], [1.927, 5.781, 2.044], [1.927, 1.927, 2.044], [5.781, 5.781, 2.044], [5.781, 1.927, 2.044], [1.927, 0.0, 3.406], [1.927, 3.854, 3.406], [5.781, 0.0, 3.406], [5.781, 3.854, 3.406], [3.854, 3.854, 4.769], [3.854, 0.0, 4.769], [7.708, 3.854, 4.769], [7.708, 0.0, 4.769], [3.853, 5.78, 6.121], [3.853, 1.926, 6.12], [7.706, 5.78, 6.139], [7.706, 1.926, 6.139], [1.938, 5.781, 7.495], [1.938, 1.927, 7.495], [5.768, 5.781, 7.496], [5.768, 1.927, 7.496], [1.981, 3.853, 8.855], [1.981, 7.707, 8.855], [5.725, 3.853, 8.856], [5.725, 7.706, 8.856], [-0.0, 3.85, 10.085], [-0.0, 7.704, 10.085], [3.853, 7.706, 10.342], [3.853, 3.852, 10.342], [0.0, 1.922, 11.57], [0.0, 5.776, 11.571], [3.852, 5.779, 11.702], [3.852, 1.925, 11.702], [0.0, 7.703, 12.692], [0.0, 3.85, 12.693], [5.828, 5.775, 12.771], [5.828, 1.922, 12.771], [1.877, 5.774, 12.774], [1.877, 1.921, 12.774], [3.852, 5.773, 14.189], [3.852, 1.919, 14.189], [1.949, 7.7, 14.194], [5.754, 7.701, 14.191], [5.754, 3.847, 14.191], [1.95, 3.847, 14.194], [-0.002, 5.775, 14.297], [-0.002, 1.92, 14.297], [5.756, 5.775, 15.729], [5.756, 1.921, 15.729], [1.949, 1.92, 15.729], [1.949, 5.774, 15.729], [3.853, 7.701, 15.754], [3.853, 3.847, 15.755], [-0.002, 3.847, 15.795], [-0.002, 7.701, 15.795], [3.852, 1.92, 17.298], [1.926, 7.701, 17.292], [3.853, 5.774, 17.298], [1.926, 3.847, 17.292], [-0.001, 1.92, 17.29], [5.779, 7.701, 17.292], [-0.001, 5.774, 17.29], [5.779, 3.847, 17.292], [1.925, 1.92, 18.843], [-0.0, 7.701, 18.822], [1.925, 5.774, 18.843], [-0.0, 3.847, 18.822], [5.782, 1.92, 18.843], [3.854, 7.701, 18.809], [5.782, 5.774, 18.844], [3.854, 3.847, 18.809], [3.853, 1.92, 20.364], [1.928, 7.701, 20.372], [3.853, 5.774, 20.364], [1.928, 3.847, 20.372], [-0.0, 1.92, 20.368], [5.778, 7.701, 20.372], [-0.0, 5.774, 20.368], [5.778, 3.847, 20.372]]}, "structure_relaxed_in_r2scan": {"lattice_angstrom": [[7.707, 0.0, 0.0], [0.0, 7.707, 0.0], [3.853, 3.853, 36.424]], "species": ["Ni", "Ni", "Ni", "Ni", "Ni", "Ni", "Ni", "Ni", "Al", "Al", "Al", "Al", "Al", "Al", "Al", "Al", "Ni", "Ni", "Ni", "Ni", "Ni", "Ni", "Ni", "Ni", "P", "P", "P", "P", "Ga", "Ga", "Ga", "Ga", "P", "P", "P", "P", "Ga", "Ga", "Ga", "Ga", "P", "P", "P", "P", "Ga", "Ga", "Ga", "Ga", "P", "P", "P", "P", "Ga", "Ga", "Ga", "Ga", "P", "P", "P", "P", "Ga", "Ga", "Ga", "Ga", "P", "P", "P", "P", "Ga", "Ga", "Ga", "Ga", "P", "P", "P", "P", "Ga", "Ga", "Ga", "Ga", "P", "P", "P", "P", "Ga", "Ga", "Ga", "Ga", "P", "P", "P", "P", "Ni", "Ni", "Ni", "Ni", "Ni", "Ni", "Al", "Al", "Al", "Al", "Al", "Al", "Al", "Al", "Ni", "Ni", "Ni", "Ni", "Ni", "Ni", "Ni", "Ni", "Al", "Al", "Al", "Al", "Al", "Al", "Al", "Al", "Ni", "Ni", "Ni", "Ni", "Ni", "Ni", "Ni", "Ni", "Al", "Al", "Al", "Al", "Al", "Al", "Al", "Al"], "cartesian_positions_angstrom": [[1.926, 1.923, -14.519], [5.778, 5.777, -14.519], [5.778, 1.923, -14.519], [1.926, 5.777, -14.519], [-0.002, 3.85, -14.512], [-0.002, 7.704, -14.512], [3.852, 3.85, -14.517], [3.852, 7.704, -14.517], [3.852, 1.923, -13.014], [-0.002, 1.923, -13.012], [3.852, 5.777, -13.014], [-0.002, 5.777, -13.012], [5.777, 7.704, -12.954], [5.777, 3.85, -12.954], [1.927, 3.85, -12.954], [1.927, 7.704, -12.954], [3.852, 7.704, -11.443], [-0.002, 7.704, -11.45], [3.852, 3.85, -11.443], [-0.002, 3.85, -11.45], [5.778, 1.923, -11.433], [5.778, 5.777, -11.433], [1.926, 1.923, -11.433], [1.926, 5.777, -11.433], [3.852, 1.923, -10.302], [-0.001, 1.923, -10.304], [-0.001, 5.777, -10.304], [3.852, 5.777, -10.302], [1.924, 1.925, -8.858], [5.781, 5.779, -8.858], [5.781, 1.925, -8.858], [1.924, 5.779, -8.858], [1.926, 3.852, -7.511], [5.78, 3.852, -7.511], [5.78, -0.002, -7.511], [1.926, -0.002, -7.511], [3.853, 3.854, -6.14], [3.853, -0.0, -6.14], [-0.0, 3.854, -6.14], [-0.0, -0.0, -6.14], [3.854, 5.781, -4.769], [3.854, 1.927, -4.769], [0.0, 5.781, -4.769], [0.0, 1.927, -4.769], [5.781, 1.927, -3.406], [5.781, 5.781, -3.406], [1.927, 1.927, -3.406], [1.927, 5.781, -3.406], [5.781, 3.854, -2.044], [5.781, 0.0, -2.044], [1.927, 3.854, -2.044], [1.927, 0.0, -2.044], [0.0, 0.0, -0.681], [0.0, 3.854, -0.681], [3.854, 0.0, -0.681], [3.854, 3.854, -0.681], [0.0, 1.927, 0.681], [0.0, 5.781, 0.681], [3.854, 1.927, 0.681], [3.854, 5.781, 0.681], [1.927, 5.781, 2.044], [1.927, 1.927, 2.044], [5.781, 5.781, 2.044], [5.781, 1.927, 2.044], [1.927, 0.0, 3.406], [1.927, 3.854, 3.406], [5.781, 0.0, 3.406], [5.781, 3.854, 3.406], [3.854, 3.854, 4.769], [3.854, 0.0, 4.769], [7.708, 3.854, 4.769], [7.708, 0.0, 4.769], [3.853, 5.78, 6.126], [3.853, 1.926, 6.126], [7.707, 5.78, 6.145], [7.707, 1.926, 6.145], [1.938, 5.78, 7.508], [1.938, 1.926, 7.508], [5.768, 5.78, 7.508], [5.768, 1.926, 7.508], [1.98, 3.852, 8.876], [1.98, 7.706, 8.876], [5.724, 3.852, 8.876], [5.724, 7.706, 8.876], [-0.002, 3.851, 10.109], [-0.002, 7.705, 10.109], [3.852, 7.706, 10.363], [3.852, 3.852, 10.363], [-0.002, 1.924, 11.58], [-0.002, 5.778, 11.58], [3.852, 5.778, 11.708], [3.852, 1.925, 11.708], [-0.002, 7.704, 12.686], [-0.002, 3.85, 12.686], [5.824, 5.777, 12.739], [5.824, 1.923, 12.739], [1.879, 5.777, 12.739], [1.879, 1.923, 12.739], [3.851, 5.776, 14.187], [3.851, 1.922, 14.187], [1.94, 7.703, 14.185], [5.762, 7.703, 14.184], [5.762, 3.85, 14.184], [1.94, 3.85, 14.185], [-0.002, 5.777, 14.292], [-0.002, 1.923, 14.292], [5.753, 5.776, 15.74], [5.753, 1.922, 15.74], [1.95, 1.922, 15.74], [1.95, 5.776, 15.74], [3.852, 7.703, 15.714], [3.852, 3.849, 15.714], [-0.002, 3.849, 15.776], [-0.002, 7.703, 15.776], [3.852, 1.922, 17.28], [1.929, 7.703, 17.274], [3.852, 5.776, 17.28], [1.929, 3.849, 17.274], [-0.002, 1.922, 17.275], [5.774, 7.703, 17.274], [-0.002, 5.776, 17.275], [5.774, 3.849, 17.274], [1.927, 1.922, 18.816], [-0.002, 7.703, 18.826], [1.927, 5.776, 18.816], [-0.002, 3.849, 18.826], [5.776, 1.922, 18.816], [3.852, 7.703, 18.832], [5.776, 5.776, 18.816], [3.852, 3.849, 18.831], [3.852, 1.922, 20.376], [1.924, 7.703, 20.373], [3.852, 5.776, 20.376], [1.924, 3.849, 20.373], [-0.002, 1.922, 20.372], [5.779, 7.703, 20.373], [-0.002, 5.776, 20.372], [5.779, 3.849, 20.373]]}}, {"contact_face": "(110)", "contact_strains_percent": [0.9, -4.8], "area_angstrom2": 89.1, "formula": "Al56Ga48Ni56P48", "electron_barrier_eV": 1.1, "hole_barrier_eV": 1.13, "interface_energy_J_per_m2": 1.21, "rough_electron_barriers_at_the_semiconductors_upper_and_lower_faces_from_the_field_in_its_middle_eV": [1.22, 0.99], "k_mesh": [4, 2, 1], "largest_force_eV_per_angstrom": 0.07, "relaxation_settled": true, "thickest_mixed_layer_angstrom": 0.0, "contact_atoms": 112, "contact_atoms_over_3.6_angstrom_from_the_semiconductors": 80, "structure_from_the_learned_potential": {"lattice_angstrom": [[7.707, 0.0, 0.0], [0.0, 11.561, 0.0], [-3.849, 4.338, 36.602]], "species": ["Al", "Al", "Al", "Al", "Al", "Al", "Al", "Al", "Ni", "Ni", "Ni", "Ni", "Ni", "Ni", "Ni", "Ni", "Ni", "Ni", "Ni", "Ni", "Al", "Al", "Al", "Al", "Al", "Al", "Al", "Al", "Ni", "Ni", "Ni", "Ni", "P", "P", "P", "P", "P", "P", "Ga", "Ga", "Ga", "Ga", "Ga", "Ga", "P", "P", "P", "P", "P", "P", "Ga", "Ga", "Ga", "Ga", "Ga", "Ga", "P", "P", "P", "P", "P", "P", "Ga", "Ga", "Ga", "Ga", "Ga", "Ga", "P", "P", "P", "P", "P", "P", "Ga", "Ga", "Ga", "Ga", "Ga", "Ga", "P", "P", "P", "P", "P", "P", "Ga", "Ga", "Ga", "Ga", "Ga", "Ga", "P", "P", "P", "P", "P", "P", "Ga", "Ga", "Ga", "Ga", "Ga", "Ga", "P", "P", "P", "P", "P", "P", "Ga", "Ga", "Ga", "Ga", "Ga", "Ga", "P", "P", "P", "P", "P", "P", "Ga", "Ga", "Ga", "Ga", "Ga", "Ga", "Ni", "Ni", "Al", "Al", "Al", "Al", "Al", "Al", "Al", "Al", "Ni", "Ni", "Ni", "Ni", "Ni", "Ni", "Ni", "Ni", "Ni", "Ni", "Ni", "Ni", "Ni", "Ni", "Al", "Al", "Al", "Al", "Al", "Al", "Al", "Al", "Ni", "Al", "Ni", "Al", "Ni", "Al", "Ni", "Al", "Ni", "Al", "Ni", "Al", "Ni", "Al", "Ni", "Al", "Ni", "Al", "Ni", "Al", "Ni", "Al", "Ni", "Al", "Ni", "Al", "Ni", "Al", "Ni", "Al", "Ni", "Al", "Ni", "Al", "Ni", "Al", "Ni", "Al", "Ni", "Al", "Ni", "Al", "Ni", "Al", "Ni", "Al", "Ni", "Al"], "cartesian_positions_angstrom": [[0.004, 11.558, -14.228], [3.857, 11.558, -14.228], [3.857, 2.928, -14.127], [0.004, 8.627, -14.129], [0.004, 2.928, -14.127], [3.858, 8.627, -14.129], [3.858, 5.777, -14.014], [0.004, 5.777, -14.014], [5.784, 10.083, -14.18], [1.931, 10.083, -14.18], [1.931, 1.47, -14.178], [5.784, 1.47, -14.178], [5.784, 4.382, -13.951], [1.932, 7.172, -13.953], [1.931, 4.382, -13.951], [5.785, 7.172, -13.952], [0.004, 10.179, -12.233], [3.857, 10.179, -12.233], [3.858, 1.374, -12.232], [0.004, 1.374, -12.232], [1.931, 11.557, -12.184], [5.784, 11.557, -12.184], [5.784, 2.782, -12.106], [1.931, 2.782, -12.106], [5.783, 8.774, -12.11], [1.929, 8.774, -12.11], [5.783, 5.78, -11.963], [1.929, 5.78, -11.963], [0.002, 7.473, -11.762], [3.858, 4.082, -11.763], [0.004, 4.081, -11.763], [3.856, 7.473, -11.762], [3.855, 5.777, -10.296], [0.001, 5.777, -10.296], [-0.002, 9.251, -10.266], [3.852, 2.305, -10.266], [-0.002, 2.304, -10.266], [3.852, 9.251, -10.266], [1.924, 9.539, -8.874], [5.778, 9.539, -8.873], [1.926, 2.022, -8.873], [5.78, 2.022, -8.873], [1.928, 5.779, -8.789], [5.782, 5.779, -8.789], [1.928, -0.002, -7.612], [5.781, -0.001, -7.612], [5.782, 7.69, -7.443], [1.928, 3.868, -7.442], [5.782, 3.868, -7.442], [1.928, 7.69, -7.443], [3.855, 0.001, -6.177], [3.856, 3.862, -6.093], [3.856, 7.701, -6.094], [0.001, 0.001, -6.176], [0.002, 3.862, -6.093], [0.002, 7.701, -6.094], [3.854, 1.927, -4.769], [3.854, 5.781, -4.769], [3.854, 9.634, -4.769], [0.0, 1.927, -4.769], [0.0, 5.781, -4.769], [0.0, 9.634, -4.769], [5.781, 9.634, -3.406], [5.781, 1.927, -3.406], [5.781, 5.781, -3.406], [1.927, 9.634, -3.406], [1.927, 1.927, -3.406], [1.927, 5.781, -3.406], [5.781, 0.0, -2.044], [5.781, 3.854, -2.044], [5.781, 7.708, -2.044], [1.927, 0.0, -2.044], [1.927, 3.854, -2.044], [1.927, 7.708, -2.044], [0.0, 7.708, -0.681], [0.0, 0.0, -0.681], [0.0, 3.854, -0.681], [3.854, 7.708, -0.681], [3.854, 0.0, -0.681], [3.854, 3.854, -0.681], [0.0, 9.634, 0.681], [0.0, 1.927, 0.681], [0.0, 5.781, 0.681], [3.854, 9.634, 0.681], [3.854, 1.927, 0.681], [3.854, 5.781, 0.681], [1.927, 5.781, 2.044], [1.927, 9.634, 2.044], [1.927, 1.927, 2.044], [5.781, 5.781, 2.044], [5.781, 9.634, 2.044], [5.781, 1.927, 2.044], [1.927, 7.708, 3.406], [1.927, 0.0, 3.406], [1.927, 3.854, 3.406], [5.781, 7.708, 3.406], [5.781, 0.0, 3.406], [5.781, 3.854, 3.406], [3.854, 3.854, 4.769], [3.854, 7.708, 4.769], [3.854, 0.0, 4.769], [7.708, 3.854, 4.769], [7.708, 7.708, 4.769], [7.708, 0.0, 4.769], [3.853, 5.78, 6.116], [3.852, 9.624, 6.142], [3.852, 1.935, 6.143], [7.706, 5.78, 6.116], [7.706, 9.624, 6.142], [7.706, 1.935, 6.143], [5.78, 5.78, 7.464], [1.926, 5.78, 7.464], [1.926, 1.971, 7.506], [1.926, 9.588, 7.504], [5.779, 1.971, 7.506], [5.78, 9.588, 7.504], [1.925, 11.559, 8.837], [5.779, 11.559, 8.837], [1.927, 3.903, 8.884], [5.781, 3.903, 8.884], [5.78, 7.656, 8.883], [1.926, 7.656, 8.883], [3.853, 11.554, 10.222], [-0.001, 11.554, 10.222], [0.001, 4.105, 10.296], [3.855, 4.105, 10.296], [0.0, 7.466, 10.296], [3.854, 7.466, 10.296], [3.862, 5.781, 12.179], [0.008, 5.781, 12.179], [1.936, 1.455, 12.295], [5.79, 1.455, 12.295], [5.79, 10.113, 12.296], [1.936, 10.113, 12.296], [5.789, 4.322, 12.336], [1.935, 4.322, 12.336], [1.935, 7.244, 12.334], [5.789, 7.244, 12.334], [3.863, 2.884, 12.405], [0.009, 2.884, 12.405], [0.008, 8.682, 12.401], [3.862, 8.682, 12.401], [3.862, 11.565, 12.472], [0.008, 11.565, 12.472], [1.936, 5.782, 14.352], [5.79, 5.782, 14.352], [5.79, 11.562, 14.376], [1.936, 11.562, 14.376], [1.936, 2.909, 14.389], [5.79, 2.909, 14.389], [1.936, 8.654, 14.384], [5.79, 8.654, 14.384], [3.863, 4.356, 14.365], [0.009, 4.356, 14.365], [0.009, 7.209, 14.362], [3.863, 7.209, 14.362], [0.009, 10.103, 14.407], [0.009, 1.462, 14.41], [3.863, 1.462, 14.41], [3.863, 10.103, 14.407], [0.01, 8.664, 16.409], [1.937, 7.226, 16.403], [3.864, 8.664, 16.409], [5.79, 7.226, 16.403], [0.01, 11.556, 16.415], [1.937, 10.112, 16.41], [3.864, 11.556, 16.415], [5.79, 10.112, 16.41], [0.01, 2.899, 16.414], [1.937, 1.444, 16.412], [3.864, 2.899, 16.414], [5.79, 1.444, 16.412], [0.01, 5.786, 16.407], [1.937, 4.344, 16.406], [3.864, 5.786, 16.407], [5.79, 4.344, 16.406], [5.79, 8.682, 18.442], [0.01, 7.243, 18.433], [1.937, 8.682, 18.442], [3.864, 7.243, 18.433], [5.79, 11.545, 18.442], [0.01, 10.113, 18.443], [1.937, 11.545, 18.442], [3.864, 10.113, 18.443], [5.791, 2.879, 18.431], [0.01, 1.428, 18.433], [1.937, 2.879, 18.431], [3.864, 1.428, 18.433], [5.791, 5.796, 18.43], [0.01, 4.339, 18.43], [1.937, 5.796, 18.43], [3.864, 4.339, 18.43], [3.863, 8.703, 20.476], [5.79, 7.272, 20.47], [0.01, 8.703, 20.476], [1.936, 7.272, 20.47], [3.863, 11.527, 20.474], [5.79, 10.115, 20.523], [0.01, 11.527, 20.474], [1.936, 10.115, 20.523], [3.863, 2.85, 20.434], [5.79, 1.398, 20.468], [0.009, 2.85, 20.434], [1.936, 1.398, 20.468], [3.863, 5.821, 20.436], [5.79, 4.337, 20.422], [0.009, 5.821, 20.436], [1.936, 4.337, 20.422]]}, "structure_relaxed_in_r2scan": {"lattice_angstrom": [[7.707, 0.0, 0.0], [0.0, 11.561, 0.0], [-3.845, 4.34, 36.674]], "species": ["Al", "Al", "Al", "Al", "Al", "Al", "Al", "Al", "Ni", "Ni", "Ni", "Ni", "Ni", "Ni", "Ni", "Ni", "Ni", "Ni", "Ni", "Ni", "Al", "Al", "Al", "Al", "Al", "Al", "Al", "Al", "Ni", "Ni", "Ni", "Ni", "P", "P", "P", "P", "P", "P", "Ga", "Ga", "Ga", "Ga", "Ga", "Ga", "P", "P", "P", "P", "P", "P", "Ga", "Ga", "Ga", "Ga", "Ga", "Ga", "P", "P", "P", "P", "P", "P", "Ga", "Ga", "Ga", "Ga", "Ga", "Ga", "P", "P", "P", "P", "P", "P", "Ga", "Ga", "Ga", "Ga", "Ga", "Ga", "P", "P", "P", "P", "P", "P", "Ga", "Ga", "Ga", "Ga", "Ga", "Ga", "P", "P", "P", "P", "P", "P", "Ga", "Ga", "Ga", "Ga", "Ga", "Ga", "P", "P", "P", "P", "P", "P", "Ga", "Ga", "Ga", "Ga", "Ga", "Ga", "P", "P", "P", "P", "P", "P", "Ga", "Ga", "Ga", "Ga", "Ga", "Ga", "Ni", "Ni", "Al", "Al", "Al", "Al", "Al", "Al", "Al", "Al", "Ni", "Ni", "Ni", "Ni", "Ni", "Ni", "Ni", "Ni", "Ni", "Ni", "Ni", "Ni", "Ni", "Ni", "Al", "Al", "Al", "Al", "Al", "Al", "Al", "Al", "Ni", "Al", "Ni", "Al", "Ni", "Al", "Ni", "Al", "Ni", "Al", "Ni", "Al", "Ni", "Al", "Ni", "Al", "Ni", "Al", "Ni", "Al", "Ni", "Al", "Ni", "Al", "Ni", "Al", "Ni", "Al", "Ni", "Al", "Ni", "Al", "Ni", "Al", "Ni", "Al", "Ni", "Al", "Ni", "Al", "Ni", "Al", "Ni", "Al", "Ni", "Al", "Ni", "Al"], "cartesian_positions_angstrom": [[0.0, 11.564, -14.244], [3.854, 11.564, -14.244], [3.854, 2.929, -14.164], [0.0, 8.627, -14.167], [0.0, 2.929, -14.164], [3.854, 8.627, -14.167], [3.854, 5.778, -14.058], [-0.0, 5.778, -14.058], [5.781, 10.07, -14.182], [1.927, 10.07, -14.182], [1.927, 1.488, -14.172], [5.781, 1.488, -14.172], [5.781, 4.384, -14.005], [1.927, 7.175, -14.023], [1.927, 4.384, -14.005], [5.78, 7.175, -14.023], [0.0, 10.16, -12.264], [3.854, 10.16, -12.264], [3.854, 1.397, -12.258], [0.0, 1.397, -12.258], [1.927, 11.56, -12.179], [5.781, 11.56, -12.179], [5.78, 2.799, -12.138], [1.927, 2.799, -12.138], [5.78, 8.756, -12.146], [1.927, 8.756, -12.146], [5.78, 5.786, -12.024], [1.927, 5.786, -12.024], [-0.0, 7.466, -11.72], [3.854, 4.099, -11.731], [-0.0, 4.099, -11.731], [3.854, 7.466, -11.72], [3.854, 5.779, -10.281], [0.0, 5.779, -10.281], [-0.0, 9.262, -10.29], [3.854, 2.307, -10.289], [-0.0, 2.307, -10.289], [3.854, 9.262, -10.29], [1.926, 9.548, -8.892], [5.78, 9.548, -8.891], [1.926, 2.02, -8.889], [5.78, 2.02, -8.889], [1.926, 5.781, -8.793], [5.78, 5.781, -8.793], [1.926, 0.003, -7.603], [5.78, 0.003, -7.603], [5.781, 7.701, -7.444], [1.927, 3.864, -7.441], [5.78, 3.864, -7.44], [1.927, 7.701, -7.444], [3.853, 0.0, -6.187], [3.854, 3.859, -6.101], [3.854, 7.702, -6.102], [-0.0, 0.0, -6.187], [-0.0, 3.859, -6.1], [-0.0, 7.702, -6.102], [3.854, 1.927, -4.769], [3.854, 5.781, -4.769], [3.854, 9.634, -4.769], [0.0, 1.927, -4.769], [0.0, 5.781, -4.769], [0.0, 9.634, -4.769], [5.781, 9.634, -3.406], [5.781, 1.927, -3.406], [5.781, 5.781, -3.406], [1.927, 9.634, -3.406], [1.927, 1.927, -3.406], [1.927, 5.781, -3.406], [5.781, 0.0, -2.044], [5.781, 3.854, -2.044], [5.781, 7.708, -2.044], [1.927, 0.0, -2.044], [1.927, 3.854, -2.044], [1.927, 7.708, -2.044], [0.0, 7.708, -0.681], [0.0, 0.0, -0.681], [0.0, 3.854, -0.681], [3.854, 7.708, -0.681], [3.854, 0.0, -0.681], [3.854, 3.854, -0.681], [0.0, 9.634, 0.681], [0.0, 1.927, 0.681], [0.0, 5.781, 0.681], [3.854, 9.634, 0.681], [3.854, 1.927, 0.681], [3.854, 5.781, 0.681], [1.927, 5.781, 2.044], [1.927, 9.634, 2.044], [1.927, 1.927, 2.044], [5.781, 5.781, 2.044], [5.781, 9.634, 2.044], [5.781, 1.927, 2.044], [1.927, 7.708, 3.406], [1.927, 0.0, 3.406], [1.927, 3.854, 3.406], [5.781, 7.708, 3.406], [5.781, 0.0, 3.406], [5.781, 3.854, 3.406], [3.854, 3.854, 4.769], [3.854, 7.708, 4.769], [3.854, 0.0, 4.769], [7.708, 3.854, 4.769], [7.708, 7.708, 4.769], [7.708, 0.0, 4.769], [3.854, 5.78, 6.11], [3.854, 9.625, 6.138], [3.854, 1.935, 6.14], [7.708, 5.78, 6.11], [7.708, 9.625, 6.138], [7.708, 1.935, 6.14], [5.781, 5.777, 7.464], [1.928, 5.777, 7.464], [1.927, 1.971, 7.507], [1.928, 9.585, 7.504], [5.781, 1.971, 7.507], [5.781, 9.585, 7.504], [1.927, 11.557, 8.825], [5.781, 11.557, 8.825], [1.929, 3.9, 8.888], [5.783, 3.9, 8.888], [5.783, 7.655, 8.882], [1.929, 7.655, 8.882], [3.854, 11.551, 10.213], [0.001, 11.551, 10.213], [0.003, 4.17, 10.286], [3.857, 4.17, 10.286], [0.003, 7.4, 10.281], [3.857, 7.4, 10.281], [3.859, 5.782, 12.156], [0.005, 5.782, 12.156], [1.933, 1.452, 12.304], [5.787, 1.452, 12.304], [5.787, 10.114, 12.301], [1.933, 10.114, 12.301], [5.786, 4.32, 12.338], [1.933, 4.32, 12.337], [1.932, 7.245, 12.331], [5.786, 7.245, 12.331], [3.86, 2.888, 12.403], [0.006, 2.888, 12.403], [0.006, 8.677, 12.392], [3.86, 8.677, 12.392], [3.86, 11.564, 12.465], [0.006, 11.564, 12.465], [1.934, 5.786, 14.316], [5.788, 5.786, 14.316], [5.788, 11.559, 14.34], [1.934, 11.559, 14.34], [1.934, 2.909, 14.371], [5.788, 2.909, 14.371], [1.934, 8.657, 14.35], [5.788, 8.657, 14.35], [3.861, 4.359, 14.372], [0.007, 4.359, 14.372], [0.007, 7.216, 14.371], [3.861, 7.216, 14.371], [0.007, 10.104, 14.418], [0.007, 1.451, 14.418], [3.861, 1.451, 14.418], [3.861, 10.104, 14.418], [0.008, 8.671, 16.434], [1.935, 7.233, 16.403], [3.862, 8.671, 16.434], [5.789, 7.233, 16.403], [0.008, 11.555, 16.443], [1.935, 10.114, 16.417], [3.862, 11.555, 16.443], [5.789, 10.114, 16.417], [0.008, 2.893, 16.418], [1.935, 1.434, 16.418], [3.862, 2.893, 16.418], [5.789, 1.434, 16.418], [0.008, 5.793, 16.424], [1.935, 4.349, 16.403], [3.862, 5.793, 16.424], [5.789, 4.349, 16.403], [5.789, 8.687, 18.482], [0.008, 7.24, 18.449], [1.935, 8.687, 18.482], [3.862, 7.24, 18.449], [5.789, 11.55, 18.483], [0.008, 10.115, 18.459], [1.935, 11.55, 18.483], [3.862, 10.115, 18.459], [5.789, 2.88, 18.443], [0.008, 1.436, 18.452], [1.935, 2.88, 18.443], [3.862, 1.436, 18.452], [5.789, 5.794, 18.432], [0.008, 4.338, 18.438], [1.935, 5.794, 18.432], [3.862, 4.338, 18.438], [3.862, 8.688, 20.484], [5.789, 7.256, 20.503], [0.009, 8.688, 20.484], [1.936, 7.256, 20.503], [3.862, 11.538, 20.481], [5.789, 10.114, 20.556], [0.009, 11.538, 20.481], [1.936, 10.114, 20.556], [3.862, 2.879, 20.461], [5.789, 1.417, 20.5], [0.009, 2.879, 20.461], [1.936, 1.417, 20.5], [3.863, 5.805, 20.453], [5.789, 4.342, 20.461], [0.009, 5.805, 20.453], [1.936, 4.342, 20.461]]}}, {"contact_face": "(110)", "contact_strains_percent": [0.9, -4.8], "area_angstrom2": 44.6, "formula": "Al28Ga24Ni28P27", "electron_barrier_eV": 1.18, "hole_barrier_eV": 1.05, "interface_energy_J_per_m2": 1.42, "k_mesh": [6, 4, 1], "largest_force_eV_per_angstrom": 0.031, "relaxation_settled": true, "thickest_mixed_layer_angstrom": 0.0, "contact_atoms": 56, "contact_atoms_over_3.6_angstrom_from_the_semiconductors": 40, "structure_from_the_learned_potential": {"lattice_angstrom": [[3.854, 3.854, 0.0], [-7.707, 3.854, 0.0], [-4.832, 0.948, 37.99]], "species": ["Al", "Al", "Al", "Al", "Ni", "Ni", "Ni", "Ni", "Ni", "Ni", "Al", "Al", "Ni", "Al", "Al", "Ni", "P", "P", "P", "Ga", "Ga", "Ga", "P", "P", "P", "Ga", "Ga", "Ga", "P", "P", "P", "Ga", "Ga", "Ga", "P", "P", "P", "Ga", "Ga", "Ga", "P", "P", "P", "Ga", "Ga", "Ga", "P", "P", "P", "Ga", "Ga", "Ga", "P", "P", "P", "Ga", "Ga", "Ga", "P", "P", "P", "Ga", "Ga", "Ga", "P", "P", "P", "Ni", "Ni", "Al", "Al", "Al", "Al", "Ni", "Ni", "Ni", "Ni", "Ni", "Ni", "Al", "Al", "Al", "Al", "Ni", "Al", "Ni", "Al", "Ni", "Al", "Ni", "Al", "Ni", "Al", "Ni", "Al", "Ni", "Al", "Ni", "Al", "Ni", "Al", "Ni", "Al", "Ni", "Al", "Ni", "Al"], "cartesian_positions_angstrom": [[0.003, 1.925, -14.372], [1.931, 3.852, -14.323], [-2.899, 4.828, -13.972], [-4.802, 2.876, -13.972], [-3.354, 7.227, -14.171], [-0.491, 4.33, -14.171], [-5.297, 5.288, -14.165], [-2.403, 2.418, -14.163], [-0.918, 0.992, -12.357], [0.925, 2.857, -12.357], [0.567, 5.183, -12.154], [-4.414, 6.375, -12.154], [-3.847, 3.851, -11.7], [-6.263, 4.331, -12.089], [-1.436, 3.373, -12.089], [-1.923, 5.778, -11.831], [0.003, 1.926, -10.455], [-3.923, 2.26, -10.132], [-3.786, 5.444, -10.131], [-5.813, 5.737, -8.914], [-1.895, 1.967, -8.917], [-1.929, 5.78, -8.738], [1.93, 3.852, -7.582], [-5.828, 3.876, -7.451], [-1.877, 3.828, -7.452], [-3.852, 3.854, -6.128], [-0.038, 0.001, -6.12], [0.042, 3.855, -6.12], [-3.854, 5.781, -4.769], [0.0, 1.927, -4.769], [-3.854, 1.927, -4.769], [-1.927, 1.927, -3.406], [-1.927, 5.781, -3.406], [1.927, 1.927, -3.406], [-1.927, 3.854, -2.044], [-5.781, 3.854, -2.044], [1.927, 3.854, -2.044], [0.0, 0.0, -0.681], [0.0, 3.854, -0.681], [-3.854, 3.854, -0.681], [0.0, 1.927, 0.681], [-3.854, 1.927, 0.681], [-3.854, 5.781, 0.681], [-1.927, 5.781, 2.044], [1.927, 1.927, 2.044], [-1.927, 1.927, 2.044], [-5.781, 3.854, 3.406], [1.927, 3.854, 3.406], [-1.927, 3.854, 3.406], [0.0, 3.854, 4.769], [-3.854, 3.854, 4.769], [0.0, 0.0, 4.769], [-3.856, 1.92, 6.137], [-3.854, 5.786, 6.136], [-0.001, 1.926, 6.131], [1.926, 1.97, 7.487], [-1.928, 5.782, 7.499], [-1.926, 1.885, 7.487], [-5.806, 3.905, 8.818], [-1.901, 3.802, 8.818], [1.924, 3.854, 8.95], [-3.853, 3.854, 10.102], [-7.667, 3.884, 10.283], [-0.042, 3.821, 10.286], [-3.512, 5.709, 11.496], [-0.348, 5.852, 11.498], [-0.006, 1.92, 11.823], [-1.932, 5.768, 13.076], [-3.861, 3.838, 13.189], [-1.459, 3.354, 13.454], [-6.269, 4.328, 13.458], [-4.46, 6.331, 13.515], [0.586, 5.204, 13.518], [-0.945, 0.991, 13.721], [0.925, 2.836, 13.72], [-3.372, 7.214, 15.528], [-0.504, 4.321, 15.525], [-5.313, 5.274, 15.537], [-2.414, 2.407, 15.537], [-2.914, 4.815, 15.339], [-4.815, 2.866, 15.34], [1.916, 3.84, 15.69], [-0.01, 1.913, 15.736], [0.958, 2.878, 17.777], [-6.27, 4.317, 17.615], [-1.937, 5.767, 17.418], [-1.459, 3.364, 17.613], [-0.979, 0.948, 17.776], [-4.343, 6.246, 17.606], [-3.865, 3.839, 17.422], [0.467, 5.288, 17.604], [-0.493, 4.321, 19.677], [-0.012, 1.912, 19.818], [-3.384, 7.21, 19.678], [-2.902, 4.803, 19.535], [-2.42, 2.395, 19.676], [1.916, 3.839, 19.821], [-5.31, 5.285, 19.679], [-4.829, 2.876, 19.539], [-1.941, 5.76, 21.578], [-1.453, 3.353, 21.75], [-0.975, 0.948, 21.941], [-4.35, 6.25, 21.752], [-3.862, 3.842, 21.579], [0.476, 5.28, 21.742], [0.952, 2.875, 21.934], [-6.279, 4.323, 21.742]]}, "structure_relaxed_in_r2scan": {"lattice_angstrom": [[3.854, 3.854, 0.0], [-7.707, 3.854, 0.0], [-4.814, 0.932, 38.002]], "species": ["Al", "Al", "Al", "Al", "Ni", "Ni", "Ni", "Ni", "Ni", "Ni", "Al", "Al", "Ni", "Al", "Al", "Ni", "P", "P", "P", "Ga", "Ga", "Ga", "P", "P", "P", "Ga", "Ga", "Ga", "P", "P", "P", "Ga", "Ga", "Ga", "P", "P", "P", "Ga", "Ga", "Ga", "P", "P", "P", "Ga", "Ga", "Ga", "P", "P", "P", "Ga", "Ga", "Ga", "P", "P", "P", "Ga", "Ga", "Ga", "P", "P", "P", "Ga", "Ga", "Ga", "P", "P", "P", "Ni", "Ni", "Al", "Al", "Al", "Al", "Ni", "Ni", "Ni", "Ni", "Ni", "Ni", "Al", "Al", "Al", "Al", "Ni", "Al", "Ni", "Al", "Ni", "Al", "Ni", "Al", "Ni", "Al", "Ni", "Al", "Ni", "Al", "Ni", "Al", "Ni", "Al", "Ni", "Al", "Ni", "Al", "Ni", "Al"], "cartesian_positions_angstrom": [[-0.0, 1.932, -14.384], [1.929, 3.858, -14.332], [-2.901, 4.83, -13.953], [-4.803, 2.885, -13.952], [-3.354, 7.238, -14.166], [-0.495, 4.331, -14.166], [-5.297, 5.288, -14.158], [-2.408, 2.429, -14.152], [-0.897, 0.992, -12.365], [0.907, 2.864, -12.364], [0.579, 5.191, -12.167], [-4.421, 6.372, -12.165], [-3.846, 3.854, -11.671], [-6.258, 4.335, -12.083], [-1.436, 3.377, -12.081], [-1.917, 5.783, -11.799], [0.002, 1.93, -10.452], [-3.916, 2.244, -10.131], [-3.798, 5.463, -10.129], [-5.828, 5.755, -8.915], [-1.882, 1.943, -8.92], [-1.93, 5.78, -8.751], [1.927, 3.851, -7.557], [-5.822, 3.879, -7.46], [-1.887, 3.825, -7.465], [-3.853, 3.853, -6.137], [-0.033, -0.002, -6.127], [0.031, 3.854, -6.129], [-3.854, 5.781, -4.769], [0.0, 1.927, -4.769], [-3.854, 1.927, -4.769], [-1.927, 1.927, -3.406], [-1.927, 5.781, -3.406], [1.927, 1.927, -3.406], [-1.927, 3.854, -2.044], [-5.781, 3.854, -2.044], [1.927, 3.854, -2.044], [0.0, 0.0, -0.681], [0.0, 3.854, -0.681], [-3.854, 3.854, -0.681], [0.0, 1.927, 0.681], [-3.854, 1.927, 0.681], [-3.854, 5.781, 0.681], [-1.927, 5.781, 2.044], [1.927, 1.927, 2.044], [-1.927, 1.927, 2.044], [-5.781, 3.854, 3.406], [1.927, 3.854, 3.406], [-1.927, 3.854, 3.406], [0.0, 3.854, 4.769], [-3.854, 3.854, 4.769], [0.0, 0.0, 4.769], [-3.86, 1.921, 6.133], [-3.854, 5.786, 6.133], [-0.004, 1.927, 6.129], [1.925, 1.96, 7.49], [-1.93, 5.78, 7.505], [-1.933, 1.893, 7.49], [-5.813, 3.896, 8.827], [-1.906, 3.81, 8.829], [1.92, 3.854, 8.922], [-3.861, 3.851, 10.118], [-7.694, 3.898, 10.283], [-0.027, 3.804, 10.286], [-3.546, 5.722, 11.495], [-0.332, 5.836, 11.498], [-0.008, 1.92, 11.818], [-1.942, 5.779, 13.042], [-3.863, 3.841, 13.153], [-1.46, 3.362, 13.448], [-6.271, 4.333, 13.447], [-4.454, 6.345, 13.533], [0.574, 5.204, 13.537], [-0.95, 1.016, 13.73], [0.924, 2.825, 13.727], [-3.364, 7.213, 15.518], [-0.508, 4.322, 15.524], [-5.32, 5.275, 15.535], [-2.407, 2.416, 15.539], [-2.912, 4.819, 15.311], [-4.816, 2.868, 15.319], [1.915, 3.844, 15.698], [-0.009, 1.915, 15.749], [0.962, 2.883, 17.806], [-6.272, 4.321, 17.609], [-1.94, 5.769, 17.402], [-1.453, 3.361, 17.613], [-0.98, 0.946, 17.804], [-4.344, 6.247, 17.607], [-3.86, 3.843, 17.383], [0.469, 5.29, 17.605], [-0.49, 4.32, 19.675], [-0.007, 1.913, 19.84], [-3.377, 7.213, 19.684], [-2.901, 4.802, 19.523], [-2.419, 2.395, 19.687], [1.919, 3.837, 19.845], [-5.311, 5.282, 19.683], [-4.824, 2.877, 19.526], [-1.935, 5.754, 21.56], [-1.443, 3.349, 21.761], [-0.967, 0.939, 21.962], [-4.342, 6.245, 21.761], [-3.854, 3.841, 21.564], [0.479, 5.278, 21.755], [0.962, 2.872, 21.983], [-6.268, 4.316, 21.758]]}}, {"contact_face": "(100)", "contact_strains_percent": [0.3, 0.3], "area_angstrom2": 74.3, "formula": "Al37Ga40Ni40P45", "electron_barrier_eV": 1.21, "hole_barrier_eV": 1.02, "interface_energy_J_per_m2": 1.57, "rough_electron_barriers_at_the_semiconductors_upper_and_lower_faces_from_the_field_in_its_middle_eV": [1.37, 1.06], "k_mesh": [4, 4, 1], "largest_force_eV_per_angstrom": 0.097, "relaxation_settled": true, "thickest_mixed_layer_angstrom": 0.3, "contact_atoms": 77, "contact_atoms_over_3.6_angstrom_from_the_semiconductors": 46, "structure_from_the_learned_potential": {"lattice_angstrom": [[3.854, 7.707, 0.0], [-7.707, 3.854, 0.0], [2.142, -4.69, 35.433]], "species": ["Ni", "Ni", "Ni", "Ni", "Ni", "Ni", "Ni", "Ni", "Ni", "Al", "Al", "Al", "Al", "Al", "Al", "Al", "Al", "Al", "Ni", "Ni", "Ni", "Ni", "Ni", "Ni", "Ni", "P", "P", "Ni", "P", "P", "P", "Al", "Ga", "Ga", "Ga", "Ga", "Ga", "P", "P", "P", "P", "P", "Ga", "Ga", "Ga", "Ga", "Ga", "P", "P", "P", "P", "P", "Ga", "Ga", "Ga", "Ga", "Ga", "P", "P", "P", "P", "P", "Ga", "Ga", "Ga", "Ga", "Ga", "P", "P", "P", "P", "P", "Ga", "Ga", "Ga", "Ga", "Ga", "P", "P", "P", "P", "P", "Ga", "Ga", "Ga", "Ga", "Ga", "P", "P", "P", "P", "P", "Ga", "Ga", "Ga", "Ga", "Ga", "P", "P", "P", "P", "P", "Ga", "Ga", "Ga", "Ga", "Ga", "P", "P", "P", "P", "P", "Ni", "Ni", "Ni", "Ni", "Ni", "Al", "Al", "Al", "Al", "Al", "Al", "Al", "Al", "Al", "Ni", "Ni", "Ni", "Ni", "Ni", "Ni", "Ni", "Ni", "Ni", "Al", "Al", "Al", "Al", "Al", "Al", "Al", "Al", "Al", "Ni", "Ni", "Ni", "Ni", "Ni", "Ni", "Ni", "Ni", "Ni", "Al", "Al", "Al", "Al", "Al", "Al", "Al", "Al", "Al"], "cartesian_positions_angstrom": [[-4.758, 6.017, -14.404], [-5.98, 3.376, -14.379], [0.426, 3.388, -14.331], [-0.802, 7.289, -14.342], [-2.113, 4.66, -14.344], [-3.464, 8.542, -14.352], [-3.403, 2.102, -14.336], [1.701, 5.958, -14.331], [-0.886, 0.912, -14.238], [-2.837, 6.649, -13.047], [-6.607, 5.3, -12.961], [-4.09, 4.068, -13.03], [-4.082, 10.466, -12.971], [-0.173, 5.32, -12.942], [-1.444, 9.189, -12.916], [-5.402, 7.859, -12.831], [1.074, 7.909, -12.806], [-1.523, 2.779, -12.731], [-2.196, 4.916, -11.638], [-3.426, 8.565, -11.606], [-0.972, 7.168, -11.477], [-4.771, 5.496, -11.156], [1.725, 6.005, -11.374], [-6.021, 3.333, -11.499], [-0.761, 0.641, -11.297], [-6.91, 5.862, -10.609], [-3.141, 6.699, -10.447], [-1.01, 3.171, -10.291], [-0.644, 9.068, -10.363], [-0.133, 5.253, -10.356], [-4.012, 10.243, -10.296], [-3.554, 3.502, -10.461], [-2.181, 1.313, -9.415], [1.84, 5.706, -8.867], [-2.195, 9.671, -8.733], [-1.774, 5.915, -8.682], [-5.496, 5.727, -8.802], [-1.915, 3.755, -7.732], [1.837, 7.644, -7.518], [-5.723, 7.66, -7.518], [-5.743, 3.87, -7.43], [-1.952, 7.789, -7.338], [-0.004, 7.731, -6.07], [-3.757, 3.827, -6.157], [-3.879, 7.703, -6.062], [-0.033, 0.017, -6.141], [-0.04, 3.833, -6.207], [-3.854, 1.927, -4.769], [-3.854, 5.781, -4.769], [-3.854, 9.634, -4.769], [0.0, 1.927, -4.769], [0.0, 5.781, -4.769], [1.927, 5.781, -3.406], [-1.927, 1.927, -3.406], [-1.927, 5.781, -3.406], [-1.927, 9.634, -3.406], [-5.781, 5.781, -3.406], [1.927, 7.708, -2.044], [-1.927, 3.854, -2.044], [-1.927, 7.708, -2.044], [-5.781, 3.854, -2.044], [1.927, 3.854, -2.044], [-3.854, 7.708, -0.681], [0.0, 0.0, -0.681], [0.0, 3.854, -0.681], [0.0, 7.708, -0.681], [-3.854, 3.854, -0.681], [-3.854, 9.634, 0.681], [0.0, 1.927, 0.681], [0.0, 5.781, 0.681], [0.0, 9.634, 0.681], [-3.854, 5.781, 0.681], [-1.927, 5.781, 2.044], [-1.927, 9.634, 2.044], [-5.781, 5.781, 2.044], [1.927, 5.781, 2.044], [-1.927, 1.927, 2.044], [-1.927, 7.708, 3.406], [-5.781, 3.854, 3.406], [1.927, 3.854, 3.406], [1.927, 7.708, 3.406], [-1.927, 3.854, 3.406], [0.0, 3.854, 4.769], [0.0, 7.708, 4.769], [-3.854, 3.854, 4.769], [-3.854, 7.708, 4.769], [-3.854, 11.561, 4.769], [-0.001, 5.772, 6.117], [-0.001, 9.634, 6.134], [-3.856, 5.787, 6.116], [-3.837, 9.627, 6.141], [-0.018, 1.933, 6.141], [1.926, 5.746, 7.476], [-5.78, 5.819, 7.476], [-1.928, 5.78, 7.475], [-1.906, 9.63, 7.525], [-1.948, 1.931, 7.525], [1.905, 7.657, 8.826], [-5.762, 3.905, 8.824], [-1.9, 7.671, 8.873], [-1.958, 3.887, 8.872], [-5.782, 7.709, 8.891], [-3.854, 11.562, 10.113], [-0.032, 3.909, 10.241], [-3.824, 7.65, 10.245], [0.033, 7.591, 10.255], [-3.891, 3.962, 10.256], [-0.002, 9.627, 11.488], [-3.511, 9.655, 11.517], [-0.345, 1.909, 11.52], [-3.982, 5.854, 11.762], [0.129, 5.699, 11.762], [-6.161, 6.293, 12.599], [2.307, 5.274, 12.6], [-1.675, 10.231, 12.649], [-2.178, 1.337, 12.653], [-7.707, 3.857, 12.711], [-1.931, 5.784, 13.562], [-0.587, 8.392, 13.872], [-3.266, 3.175, 13.873], [-4.467, 7.112, 13.974], [0.611, 4.457, 13.978], [1.888, 7.085, 14.031], [-5.741, 4.483, 14.028], [-3.356, 9.557, 14.068], [-0.5, 2.009, 14.072], [-2.467, 7.593, 15.214], [-1.384, 3.974, 15.218], [-1.294, 10.248, 15.376], [-2.56, 1.32, 15.38], [-0.06, 6.424, 15.403], [-3.793, 5.142, 15.398], [-6.324, 6.406, 15.442], [2.467, 5.163, 15.448], [-7.707, 3.857, 15.472], [-0.641, 1.967, 16.816], [-5.751, 4.487, 16.834], [-3.21, 3.218, 16.8], [1.897, 7.078, 16.839], [-3.212, 9.602, 16.809], [-0.646, 8.349, 16.798], [0.592, 4.492, 16.815], [-4.447, 7.075, 16.806], [-1.926, 5.782, 16.829], [-7.702, 3.855, 18.246], [-5.148, 2.554, 18.228], [-2.569, 1.302, 18.219], [-5.132, 8.981, 18.233], [-2.566, 7.71, 18.236], [-0.021, 6.423, 18.256], [-6.411, 6.431, 18.229], [-3.84, 5.148, 18.242], [-1.294, 3.858, 18.255], [-0.628, 1.926, 19.647], [-5.776, 4.499, 19.657], [-3.233, 3.224, 19.65], [1.933, 7.069, 19.645], [-3.209, 9.631, 19.668], [-0.662, 8.342, 19.653], [0.647, 4.486, 19.657], [-4.472, 7.065, 19.677], [-1.945, 5.802, 19.682]]}, "structure_relaxed_in_r2scan": {"lattice_angstrom": [[3.854, 7.707, 0.0], [-7.707, 3.854, 0.0], [2.117, -4.688, 35.42]], "species": ["Ni", "Ni", "Ni", "Ni", "Ni", "Ni", "Ni", "Ni", "Ni", "Al", "Al", "Al", "Al", "Al", "Al", "Al", "Al", "Al", "Ni", "Ni", "Ni", "Ni", "Ni", "Ni", "Ni", "P", "P", "Ni", "P", "P", "P", "Al", "Ga", "Ga", "Ga", "Ga", "Ga", "P", "P", "P", "P", "P", "Ga", "Ga", "Ga", "Ga", "Ga", "P", "P", "P", "P", "P", "Ga", "Ga", "Ga", "Ga", "Ga", "P", "P", "P", "P", "P", "Ga", "Ga", "Ga", "Ga", "Ga", "P", "P", "P", "P", "P", "Ga", "Ga", "Ga", "Ga", "Ga", "P", "P", "P", "P", "P", "Ga", "Ga", "Ga", "Ga", "Ga", "P", "P", "P", "P", "P", "Ga", "Ga", "Ga", "Ga", "Ga", "P", "P", "P", "P", "P", "Ga", "Ga", "Ga", "Ga", "Ga", "P", "P", "P", "P", "P", "Ni", "Ni", "Ni", "Ni", "Ni", "Al", "Al", "Al", "Al", "Al", "Al", "Al", "Al", "Al", "Ni", "Ni", "Ni", "Ni", "Ni", "Ni", "Ni", "Ni", "Ni", "Al", "Al", "Al", "Al", "Al", "Al", "Al", "Al", "Al", "Ni", "Ni", "Ni", "Ni", "Ni", "Ni", "Ni", "Ni", "Ni", "Al", "Al", "Al", "Al", "Al", "Al", "Al", "Al", "Al"], "cartesian_positions_angstrom": [[-4.74, 6.02, -14.404], [-5.963, 3.381, -14.352], [0.45, 3.394, -14.348], [-0.779, 7.278, -14.358], [-2.074, 4.673, -14.351], [-3.437, 8.544, -14.349], [-3.368, 2.102, -14.361], [1.73, 5.954, -14.314], [-0.848, 0.909, -14.208], [-2.81, 6.648, -13.056], [-6.573, 5.313, -12.954], [-4.053, 4.067, -13.045], [-4.066, 10.46, -12.97], [-0.144, 5.334, -12.956], [-1.416, 9.18, -12.963], [-5.364, 7.874, -12.851], [1.1, 7.905, -12.843], [-1.495, 2.779, -12.77], [-2.146, 4.91, -11.65], [-3.359, 8.577, -11.604], [-0.959, 7.201, -11.48], [-4.738, 5.507, -11.152], [1.72, 6.005, -11.344], [-5.984, 3.275, -11.483], [-0.736, 0.64, -11.314], [-6.89, 5.869, -10.615], [-3.088, 6.703, -10.471], [-1.004, 3.153, -10.303], [-0.719, 9.13, -10.374], [-0.162, 5.251, -10.373], [-4.011, 10.24, -10.31], [-3.514, 3.521, -10.441], [-2.196, 1.267, -9.512], [1.837, 5.691, -8.876], [-2.237, 9.668, -8.714], [-1.778, 5.934, -8.664], [-5.504, 5.68, -8.806], [-1.93, 3.778, -7.729], [1.825, 7.649, -7.547], [-5.74, 7.643, -7.533], [-5.757, 3.855, -7.406], [-1.973, 7.799, -7.315], [-0.002, 7.732, -6.078], [-3.754, 3.829, -6.157], [-3.909, 7.701, -6.062], [-0.049, 0.017, -6.147], [-0.048, 3.833, -6.209], [-3.854, 1.927, -4.769], [-3.854, 5.781, -4.769], [-3.854, 9.634, -4.769], [0.0, 1.927, -4.769], [0.0, 5.781, -4.769], [1.927, 5.781, -3.406], [-1.927, 1.927, -3.406], [-1.927, 5.781, -3.406], [-1.927, 9.634, -3.406], [-5.781, 5.781, -3.406], [1.927, 7.708, -2.044], [-1.927, 3.854, -2.044], [-1.927, 7.708, -2.044], [-5.781, 3.854, -2.044], [1.927, 3.854, -2.044], [-3.854, 7.708, -0.681], [0.0, 0.0, -0.681], [0.0, 3.854, -0.681], [0.0, 7.708, -0.681], [-3.854, 3.854, -0.681], [-3.854, 9.634, 0.681], [0.0, 1.927, 0.681], [0.0, 5.781, 0.681], [0.0, 9.634, 0.681], [-3.854, 5.781, 0.681], [-1.927, 5.781, 2.044], [-1.927, 9.634, 2.044], [-5.781, 5.781, 2.044], [1.927, 5.781, 2.044], [-1.927, 1.927, 2.044], [-1.927, 7.708, 3.406], [-5.781, 3.854, 3.406], [1.927, 3.854, 3.406], [1.927, 7.708, 3.406], [-1.927, 3.854, 3.406], [0.0, 3.854, 4.769], [0.0, 7.708, 4.769], [-3.854, 3.854, 4.769], [-3.854, 7.708, 4.769], [-3.854, 11.561, 4.769], [0.002, 5.773, 6.118], [-0.0, 9.634, 6.132], [-3.858, 5.788, 6.119], [-3.839, 9.628, 6.141], [-0.015, 1.933, 6.141], [1.926, 5.748, 7.483], [-5.782, 5.811, 7.485], [-1.928, 5.779, 7.472], [-1.907, 9.628, 7.522], [-1.947, 1.93, 7.523], [1.904, 7.664, 8.833], [-5.761, 3.894, 8.833], [-1.895, 7.674, 8.867], [-1.961, 3.884, 8.868], [-5.783, 7.708, 8.89], [-3.856, 11.556, 10.124], [-0.037, 3.908, 10.24], [-3.82, 7.646, 10.236], [0.034, 7.591, 10.269], [-3.891, 3.967, 10.27], [-0.0, 9.63, 11.521], [-3.543, 9.648, 11.516], [-0.311, 1.906, 11.516], [-3.969, 5.86, 11.761], [0.115, 5.696, 11.768], [-6.141, 6.271, 12.6], [2.288, 5.298, 12.61], [-1.707, 10.241, 12.626], [-2.148, 1.318, 12.63], [-7.709, 3.851, 12.725], [-1.928, 5.781, 13.554], [-0.599, 8.403, 13.89], [-3.252, 3.162, 13.89], [-4.467, 7.126, 13.984], [0.614, 4.441, 13.989], [1.896, 7.092, 14.056], [-5.747, 4.475, 14.047], [-3.357, 9.557, 14.087], [-0.495, 2.007, 14.085], [-2.454, 7.576, 15.213], [-1.395, 3.985, 15.208], [-1.289, 10.241, 15.371], [-2.562, 1.326, 15.381], [-0.048, 6.414, 15.401], [-3.797, 5.156, 15.386], [-6.314, 6.402, 15.45], [2.456, 5.164, 15.456], [-7.704, 3.859, 15.485], [-0.64, 1.973, 16.817], [-5.745, 4.481, 16.831], [-3.213, 3.221, 16.793], [1.896, 7.084, 16.84], [-3.21, 9.6, 16.81], [-0.64, 8.349, 16.789], [0.585, 4.482, 16.811], [-4.438, 7.082, 16.802], [-1.923, 5.778, 16.821], [-7.704, 3.854, 18.241], [-5.143, 2.547, 18.226], [-2.574, 1.311, 18.216], [-5.14, 8.984, 18.228], [-2.55, 7.704, 18.206], [-0.02, 6.416, 18.245], [-6.392, 6.429, 18.223], [-3.835, 5.159, 18.223], [-1.306, 3.864, 18.247], [-0.633, 1.929, 19.631], [-5.765, 4.501, 19.64], [-3.234, 3.234, 19.641], [1.929, 7.074, 19.636], [-3.204, 9.622, 19.652], [-0.663, 8.336, 19.646], [0.642, 4.491, 19.643], [-4.45, 7.065, 19.668], [-1.947, 5.805, 19.671]]}}], "notes_on_the_results": {"notes": ["in cells 1, 3 and 4 the two interfaces together are rich in the semiconductor's anions, as the search could choose among a face's endings and add atoms; a real contact with fewer to draw on could have another barrier", "the chemical potentials given are in the middle of the range that the two crystals allow; the search could add or remove atoms at those, as if from a reservoir, and the interface energy includes what that gained; had the two crystals been their only source, with pure elements left over, the same cells would give about 1.7 J/m², or less if those elements reacted in turn"]}, "run_times": ["structure search with the learned potential PET-MAD, 6 runs (107 to 208 atoms): 607 to 1,071 s each on 16 vCPUs (AMD EPYC).", "r²SCAN relaxation in our DFT code, 4 runs (107 to 208 atoms): 93 to 167 s each on 16 vCPUs (AMD EPYC, Intel Xeon).", "r²SCAN single point in our DFT code (138 atoms): 477 s on 16 vCPUs (AMD EPYC).", "r²SCAN single point in our DFT code, 3 runs (107 to 208 atoms): 165 to 324 s each on 16 vCPUs (AMD EPYC)."]}